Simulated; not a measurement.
{"formula": "CaNiVO(PO4)2", "space_group": "Pnma", "property": "magnetic ordering temperature, exchange couplings and magnons", "method": {"name": "r²SCAN+U (U = 2.4 eV on Ni and 1 eV on V) fit to collinear orders' energies, with a classical Monte Carlo", "program": "The DFT code and UppASD 6.0.2", "known_error": "On oxides and fluorides with a U it was mostly too low, and came within a quarter of the measured ordering temperature for 7 of 9 in our first test but only 1 of 11 in a second, where it gave 0.1 to 2 times the measured one, and it was far too high for a ferromagnetic iodide."}, "notes": ["These values belong to the calculated collinear order, which may well not be the real one, and another order would have others.", "The couplings are from the energies of collinear orders, with the relaxed crystal held. 13 runs were made, in cells of up to 112 atoms. The k-meshes have 8 to 18 points.", "The Curie–Weiss temperature is much rougher than an ordering temperature, and can have the wrong sign where couplings compete.", "A coupling's neighbours are the number of such pairs that an atom of its first site has, on average.", "With a U the couplings and magnons may still be too strong. Classical spins order too low, which can hide that in the temperature.", "The remaining notes are on the crystal's structure and ground state.", "In our tests on oxides, the gap in r²SCAN with a U missed measured ones by 0.5 eV on average, and was about as often too wide as too narrow.", "r²SCAN+U can choose the wrong magnetic order, or give one to a crystal that really has none."], "caution": "Some of these results are doubtful; see the notes after them.", "values": {"neel_temperature_K": 22, "mean_field_temperature_K": 84, "curie_weiss_temperature_K": 64, "model_keeps_the_order": null, "magnon_bandwidth_meV": null, "mean_spins_with_what_they_induce_μB": {"Ni": 2.0, "V": 1.0}, "chief_couplings": [{"pair": "Ni–Ni", "distance_Å": 3.2, "neighbours": 2, "spins": "parallel", "J_meV": 1.7}, {"pair": "Ni–V", "distance_Å": 3.42, "neighbours": 2, "spins": "parallel", "J_meV": 9.3}, {"pair": "Ni–V", "distance_Å": 5.34, "neighbours": 2, "spins": "opposed", "J_meV": -0.19}, {"pair": "Ni–V", "distance_Å": 5.68, "neighbours": 2, "spins": "parallel", "J_meV": 0.11}, {"pair": "Ni–V", "distance_Å": 5.74, "neighbours": 2, "spins": "half opposed", "J_meV": -0.38}, {"pair": "V–V", "distance_Å": 5.16, "neighbours": 2, "spins": "opposed", "J_meV": -0.9}, {"pair": "V–V", "distance_Å": 6.13, "neighbours": 4, "spins": "half opposed", "J_meV": 0.04}]}, "structure": {"cell": {"a": 14.109, "b": 6.402, "c": 7.348}, "sites": [["Ca", "4c", 0.219, 0.25, 0.1212], ["Ni", "4a", 0, 0, 0], ["V", "4c", 0.1179, 0.25, 0.656], ["P", "4c", 0.3095, 0.25, 0.6173], ["P", "4c", 0.4366, 0.25, 0.1465], ["O", "4c", 0.0132, 0.25, 0.4969], ["O", "4c", 0.0631, 0.25, 0.8581], ["O", "4c", 0.2322, 0.25, 0.4655], ["O", "4c", 0.2461, 0.25, 0.7906], ["O", "4c", 0.4835, 0.25, 0.3342], ["O", "8d", 0.1302, 0.5519, 0.1115], ["O", "8d", 0.1308, 0.5608, 0.6299]], "relaxed_in": "r²SCAN+U (U = 2.4 eV on Ni and 1 eV on V)", "starting_structure": "a measured one from the Crystallography Open Database"}, "ground_state": {"method": "r²SCAN+U", "program": "dft", "energy_above_hull_meV_per_atom": 0, "magnetic_order": "antiferromagnetic"}, "notes_on_the_results": {"notes": ["They are fitted to E = −Σ J e·e over pairs of unit vectors, so a positive J favours parallel spins. There are 7 couplings, out to 6.1 Å, which take in those of longer bonds. The fit misses the energies by 0.03 meV per spin, where those energies span 20 meV per spin.", "All of one atom's couplings add up to: Ni +22.7, V +20.9 meV. In such a sum each counts as positive where it favours this order. In the model, parallel spins lie 1.6 meV per spin above this order, with the structure held.", "Cooled in UppASD, the model ends in a spiral or canted state, 0.02 meV per spin below this order. That gain is 0.2% of the cooled state's energy. In that state the Ni–V pairs at 5.74 Å that are parallel in this order have a mean cosine of −0.13, and the Ni–V pairs at 5.74 Å that are opposed in this order have a mean cosine of −0.13. The gain is under twice what the fit misses its own energies by, so it doesn't show which state is really lower.", "In a classical Monte Carlo (UppASD) the cooled state orders at 22 K, against 84 K in mean field. That state isn't the collinear order that was calculated, but is nearly level with it and has no net moment either, so its temperatures are taken for the crystal's. In one direction its order has next to no stiffness, since its layers or chains are hardly coupled or since couplings cancel, and a lone layer or chain of such spins never quite orders. So the Monte Carlo's figure is only an estimate: the temperature at which the order spreads across the finite sample that was simulated, or across one of its layers. Whether and where the real crystal orders would depend on its anisotropy and on quantum fluctuations, which are left out.", "With the same couplings, quantum spins that all had one S would have mean-field and Curie–Weiss temperatures (S + 1)/S times as large as these classical ones. But the model's moments differ in size, and if the real spins do too, no such factor holds."]}, "run_times": {"this_property": ["r²SCAN+U single point, 13 runs (spin-polarised): from 25 s (56 atoms, 18 k-points) to 2.2 min (112 atoms, 8 k-points) on 16 vCPUs (AMD EPYC), summing to 13 min.", "UppASD, classical Heisenberg Monte Carlo temperature scan with the model's ground state (16 spins and 96 couplings per cell, supercells of some thousands of spins): 1.8 min on 16 vCPUs (AMD EPYC).", "Together these used 3.9 vCPU-hours."]}}